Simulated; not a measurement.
{"formula": "Hf2TiZn", "space_group": "P4/mmm", "property": "magnetic moments under pressure", "method": {"name": "r²SCAN, from cells of slightly less and more volume with the shape and atoms relaxed, at 0 K", "program": "dft", "known_error": "In our tests of r²SCAN on three strongly magnetic metals, the net moment's fall with pressure was within 12% of the measured one in two of them, but three times too small in YFe₂, and in 29 crystals whose d ln m/d ln V was 1 or more, another meta-GGA found no magnetic order in half, and typically differed by a factor of two in the rest."}, "notes": ["The values leave out spin–orbit coupling.", "The remaining notes are on the crystal's structure and ground state.", "r²SCAN can give a metal moments that are too large, or that the real one lacks, and can choose the wrong order."], "values": {"log_moment_slope_with_log_volume": 1.65, "hydrostatic_bulk_modulus_GPa": 112}, "structure": {"cell": {"a": 3.276, "c": 7.102}, "sites": [["Hf", "2g", 0, 0, 0.2583], ["Ti", "1c", 0.5, 0.5, 0], ["Zn", "1d", 0.5, 0.5, 0.5]], "relaxed_in": "r²SCAN", "starting_structure": "a calculated one from the Alexandria database"}, "ground_state": {"method": "r²SCAN", "program": "dft", "energy_above_hull_meV_per_atom": 50, "magnetic_order": "antiferromagnetic"}, "notes_on_the_results": {"notes": ["With 2% less and more volume (steps of 0.02 in ln V), and the shape and atoms relaxed, in the same magnetic order, the pressure changes by +2.32 and −2.15 GPa, which is a bulk modulus of 112 GPa. Each 1% of volume changes a by 0.35% and c by 0.30%.", "The integral of the spin density's size, which is 0.47 μB per atom, changes by −3.23% when squeezed and by +3.36% when stretched, so d ln m/d ln V is 1.65."]}, "run_times": {"this_property": ["r²SCAN relaxation in a fixed cell, 7 runs (8 atoms, 576 k-points, spin-polarised): from 19 s (1 step) to 48 s (3 steps) on 16 vCPUs (Intel Xeon), summing to 3.2 min."]}}